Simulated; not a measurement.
{"formula": "ScRh2Si2", "space_group": "I4/mmm", "property": "orbital make-up of the electronic states", "method": {"name": "r²SCAN, with Löwdin's projections of the states", "program": "our DFT code", "known_error": "In our tests on 61 crystals, our DFT code and VASP agreed within 0.05 eV on a centre and 1 point on a share nine times in ten, but another choice of orbitals often changes a share by 10 to 60% of itself, and typically moves a centre by 0.1 eV, or by 0.3 for an early metal's d and 0.7 for a metal's p."}, "notes": ["Our DFT code projects the states on free atoms' orbitals, made orthogonal by Löwdin's method, and our own script averages over energy, so counts and shares are approximate.", "A shell's centre is the mean energy of the middle 80% of its filled states, over all its element's atoms, and its marks are the means around their 10% and 90% points. Its count includes its share of the bonds, so a formally empty shell has one too.", "Energies are from the Fermi level, and states are counted down to −12 eV, or −17 for Sc 3d and Si 3p. A shell may have gaps between its marks, so its centre is a mean and needn't be a level. Weight in a distant band can pull a mark far out, and the centre too.", "Densities of states are of both spins, and are converged to about 5%, except beside narrow peaks and in dips. Those at the Fermi level are averaged over about 0.1 eV, so beside a steep edge they take in its tail.", "The rest of the states lies in shells that aren't named, such as most elements' outer s, or in no orbital, as between the atoms. Most metals' empty p shells aren't projected on, so their neighbours' counts and shares take in part of that weight.", "The d shell of Sc is wide enough to take in part of the neighbours' states, so its weight in the filled states and at the Fermi level can be too high."], "values": {"filled_shells": {"Sc 3d": {"electrons_per_atom": 1.8, "centre_eV": -2.22, "lower_mark_eV": -6.4, "upper_mark_eV": -0.2}, "Rh 4d": {"electrons_per_atom": 8.4, "centre_eV": -3.52, "lower_mark_eV": -5.9, "upper_mark_eV": -1.6}, "Si 3p": {"electrons_per_atom": 2.9, "centre_eV": -4.19, "lower_mark_eV": -7.0, "upper_mark_eV": -1.3}}, "states_at_the_fermi_level_per_eV_per_atom": 0.41, "mean_states_per_eV_per_atom_in_ranges_from_the_fermi_level": {"−1.5 to 0 eV": 0.44, "−0.3 to 0 eV": 0.42, "0 to 0.3 eV": 0.35, "0 to 1.5 eV": 0.53}, "shares_at_the_fermi_level_percent": {"Sc 3d": 37, "Rh 4d": 32, "Si 3p": 21, "the rest": 10}, "states_at_the_fermi_level_per_eV_per_atom_of_its_element": {"Sc 3d": 0.77, "Rh 4d": 0.33, "Si 3p": 0.21}}, "structure": {"cell": {"a": 3.968, "c": 9.773}, "sites": [["Sc", "2a", 0, 0, 0], ["Rh", "4d", 0, 0.5, 0.25], ["Si", "4e", 0, 0, 0.3803]], "relaxed_in": "r²SCAN", "starting_structure": "a calculated one, made by putting other elements into a structure from the Materials Project or the Crystallography Open Database and relaxing it with the learned potential PET-OMat"}, "ground_state": {"method": "r²SCAN", "program": "our DFT code", "energy_above_hull_meV_per_atom": 0, "magnetic_order": "none"}, "notes_on_the_results": {"notes": ["Within 1.5 eV of the Fermi level the density of states, per eV and atom and averaged over about 0.1 eV, is highest (0.74) at +1.05 eV. Within 1.5 eV of the Fermi level it is lowest (0.34) at +0.15 eV."]}, "run_times": {"this_property": ["Our DFT code, r²SCAN single point with density of states (5 atoms, 10×10×10 k-mesh, 18×18×18 k-mesh for the density of states): 26 s on 4 vCPUs (AMD EPYC)."]}}